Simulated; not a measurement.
{"formula": "CsNbF6", "space_group": "R-3", "property": "phonon spectrum", "method": {"name": "harmonic phonons by finite displacements in r²SCAN", "program": "The DFT code for the forces and phonopy 4.13 for the interpolation, with our own scripts for the force constants and sums", "known_error": "In our tests of r²SCAN on insulators without moments, the highest optical frequency at Γ, without any longitudinal shift, was typically 1.3% from the measured one (91 crystals) and the entropy at 298 K 1.2% (62), with nine in ten within about 6 and 4%, but one soft polar mode was 30% too low."}, "notes": ["The force constants are from frozen waves at 6 distinct wavevectors, on a superlattice that is at least 14 Å across.", "The LO–TO splitting is from Born charges and ε∞ found by perturbation theory with r²SCAN.", "The optical frequencies at Γ are without the shift of the longitudinal modes.", "The sums over the modes are given whether or not the crystal survives to each temperature, and leave out anharmonicity and thermal expansion.", "An instability between the calculated wavevectors could be missed, as could a weak one to a uniform strain.", "The Debye temperature is that of a Debye spectrum with the same mean frequency, and can lie far from the usual one, which rests on the sound waves.", "The dispersion's lines are in the reciprocal axes of the conventional cell, and run from Γ up to the wave that doubles the primitive cell. A point with * is interpolated, which is least sure for the lowest branches, and can make a real mode imaginary. At ζ = 0 the longitudinal modes have their shift for that direction.", "Wavevectors q are in the reciprocal axes of the conventional cell.", "The remaining notes are on the crystal's structure and ground state.", "The gap of a halide in r²SCAN is typically 25 to 35% too narrow, by our tests."], "structure": {"cell": {"a": 7.869, "c": 8.106}, "sites": [["Cs", "3a", 0, 0, 0], ["Nb", "3b", 0, 0, 0.5], ["F", "18f", 0.0502, 0.2162, 0.6381]], "relaxed_in": "r²SCAN", "starting_structure": "a measured one from the Crystallography Open Database"}, "values": {"has_imaginary_modes": false, "highest_frequency_cm-1": 681, "optical_frequencies_at_gamma_cm-1": [66, 69, 69, 76, 76, 76, 125, 137, 137, 210, 210, 237, 262, 271, 271, 558, 558, 593, 593, 593, 667], "highest_longitudinal_frequency_at_gamma_cm-1": 681, "frequencies_at_zone_boundary_cm-1": {"q = (0, 1/2, 1)": [21, 36, 47, 54, 60, 69, 70, 77, 78, 120, 128, 140, 217, 238, 245, 255, 270, 273, 557, 572, 583, 623, 635, 667], "q = (0, 0, 3/2)": [38, 38, 51, 57, 67, 67, 72, 72, 77, 123, 131, 131, 237, 237, 252, 257, 257, 270, 566, 566, 610, 610, 619, 667], "q = (1/2, 0, 1/2)": [40, 48, 48, 51, 60, 62, 64, 81, 86, 121, 134, 143, 210, 225, 251, 262, 265, 273, 555, 561, 587, 596, 667, 680]}, "dispersion_cm-1": {"(ζ, 0, 0)": {"ζ = 0": [0, 0, 0, 66, 69, 76, 76, 76, 86, 125, 137, 137, 210, 234, 237, 262, 271, 271, 558, 558, 593, 593, 667, 677], "ζ = 3/8*": [10, 31, 46, 58, 61, 68, 72, 79, 81, 125, 135, 138, 214, 234, 238, 266, 267, 271, 553, 560, 592, 605, 664, 668], "ζ = 3/4*": [23, 37, 40, 57, 61, 69, 70, 76, 78, 123, 132, 136, 222, 233, 243, 260, 266, 272, 556, 563, 597, 619, 639, 667], "ζ = 9/8*": [26, 30, 35, 62, 66, 69, 71, 74, 76, 124, 131, 135, 225, 232, 244, 260, 265, 273, 557, 562, 602, 620, 633, 667], "ζ = 3/2": [21, 36, 47, 54, 60, 69, 70, 77, 78, 120, 128, 140, 217, 238, 245, 255, 270, 273, 557, 572, 583, 623, 635, 667]}, "(ζ, ζ, 0)": {"ζ = 0": [0, 0, 0, 66, 69, 76, 76, 76, 86, 125, 137, 137, 210, 234, 237, 262, 271, 271, 558, 558, 593, 593, 667, 677], "ζ = 1/6*": [8, 22, 38, 61, 65, 69, 75, 76, 85, 125, 135, 138, 212, 234, 238, 265, 268, 271, 553, 559, 591, 602, 667, 670], "ζ = 1/4*": [12, 32, 53, 57, 57, 70, 73, 73, 82, 124, 133, 139, 214, 235, 239, 264, 268, 271, 552, 561, 589, 610, 659, 667], "ζ = 1/3*": [17, 39, 46, 55, 66, 69, 70, 71, 79, 122, 131, 139, 215, 236, 241, 260, 270, 271, 554, 565, 586, 616, 648, 667], "ζ = 1/2": [21, 36, 47, 54, 60, 69, 70, 77, 78, 120, 128, 140, 217, 238, 245, 255, 270, 273, 557, 572, 583, 623, 635, 667]}, "(0, 0, ζ)": {"ζ = 0": [0, 0, 0, 69, 69, 76, 76, 76, 89, 125, 137, 137, 210, 210, 260, 262, 271, 271, 558, 558, 593, 593, 667, 681], "ζ = 3/8*": [14, 14, 40, 69, 69, 73, 75, 75, 79, 126, 138, 138, 212, 212, 253, 267, 270, 270, 555, 555, 603, 603, 667, 673], "ζ = 3/4": [24, 24, 41, 65, 68, 68, 72, 72, 76, 126, 136, 136, 221, 221, 245, 266, 266, 272, 556, 556, 612, 612, 650, 667], "ζ = 9/8*": [29, 33, 33, 67, 67, 68, 71, 71, 76, 124, 132, 132, 232, 232, 246, 260, 260, 273, 562, 562, 611, 611, 627, 667], "ζ = 3/2": [38, 38, 51, 57, 67, 67, 72, 72, 77, 123, 131, 131, 237, 237, 252, 257, 257, 270, 566, 566, 610, 610, 619, 667]}}, "density_of_states": {"bin_width_cm-1": 40, "percent_of_modes": [7, 29, 2, 12, 0, 8, 17, 0, 0, 0, 0, 0, 0, 5, 7, 6, 7, 0]}, "mean_frequency_cm-1": 252, "mean_frequency_by_element_cm-1": {"Cs": 56, "Nb": 263, "F": 283}, "debye_temperature_of_the_mean_frequency_K": 484, "widest_gap_cm-1": 279, "branch_groups": [{"branches": 9, "range_cm-1": [0, 89], "kinetic_energy_percent": {"F": 52, "Cs": 33, "Nb": 15}}, {"branches": 3, "range_cm-1": [120, 143], "kinetic_energy_percent": {"F": 99}}, {"branches": 6, "range_cm-1": [209, 273], "kinetic_energy_percent": {"F": 88, "Nb": 12}}, {"branches": 2, "range_cm-1": [552, 572], "kinetic_energy_percent": {"F": 99}}, {"branches": 4, "range_cm-1": [583, 681], "kinetic_energy_percent": {"F": 78, "Nb": 22}}], "zero_point_energy_meV_per_atom": 46.9, "vibrational_free_energy_meV_per_atom": {"50 K": 46, "100 K": 40, "200 K": 19, "298 K": -11, "600 K": -142, "1000 K": -374}, "vibrational_entropy_J_per_K_mol_atoms": {"50 K": 6.6, "100 K": 14.3, "200 K": 25.4, "298 K": 33.3, "600 K": 49.1, "1000 K": 61.5}, "isochoric_heat_capacity_J_per_K_mol_atoms": {"50 K": 8.7, "100 K": 13.6, "200 K": 18.5, "298 K": 21.0, "600 K": 23.7, "1000 K": 24.5}, "isochoric_specific_heat_at_298_K_J_per_g_K": 0.495, "mean_on_site_force_constant_N_per_m": {"Cs": 29, "Nb": 698, "F": 142}, "rms_displacement_along_one_axis_at_298_K_Å": {"Cs": 0.192, "Nb": 0.173, "F": 0.226}, "rms_displacement_along_one_axis_at_0_K_Å": {"Cs": 0.052, "Nb": 0.047, "F": 0.082}, "rms_displacement_by_axis_at_298_K_Å": {"Cs": {"c": 0.225, "perpendicular to c": 0.173}, "Nb": {"c": 0.212, "perpendicular to c": 0.149}, "F": {"c": 0.264, "perpendicular to c": 0.204}}}, "ground_state": {"method": "r²SCAN", "program": "dft", "energy_above_hull_meV_per_atom": 0, "magnetic_order": "none"}, "notes_on_the_results": {"notes": ["The zone's boundary is listed only where a wave doubles the cell. The softest mode there has 44% of its kinetic energy on Cs, 30% on F and 26% on Nb, and moves the atoms mostly along c."]}, "run_times": {"this_property": ["r²SCAN single point, 43 runs: from 10 s (8 atoms, 128 k-points) to 33 s (16 atoms, 64 k-points) on 4 vCPUs (AMD EPYC), summing to 17 min.", "r²SCAN single point, 16 runs (32 atoms, 32 k-points): 15 to 20 s each on 16 vCPUs (AMD EPYC), summing to 4.9 min.", "r²SCAN DFPT permittivity and Born charges with their ground state (8 atoms, 81 k-points, further k-points of its own for the field's response): 6 s on 16 vCPUs (AMD EPYC).", "phonopy, phonon spectrum and thermal properties from given force constants (8 atoms): 2 s on 4 vCPUs (Intel Xeon).", "phonopy, phonon density of states from given force constants (8 atoms): 4 s on 4 vCPUs (Intel Xeon).", "phonopy, phonon dispersion from given force constants (8 atoms): 2 s on 4 vCPUs (Intel Xeon).", "Together these used 2.5 vCPU-hours."]}}